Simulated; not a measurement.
{"formula": "LiSrAuS2", "space_group": "P2/c", "property": "electric field gradients and quadrupole couplings", "method": {"name": "r²SCAN", "program": "dft", "known_error": "These runs use's own PAW data, which differ from the ground state's."}, "notes": ["The gradients are for atoms at rest. Vzz is the tensor's principal value of largest size. A coupling is the size of eQVzz/h, for the isotope's tabulated quadrupole moment Q (Stone, IAEA, INDC(NDS)-0833, 2021).", "Spin–orbit coupling is left out, which can move the gradients at and beside Au. In our tests it moved some heavy elements' by next to nothing, and Bi's in Bi₂Se₃ by over half.", "The remaining notes are on the crystal's structure and ground state.", "The gap in r²SCAN is typically 20 to 30% too narrow, by our tests.", "With spin–orbit coupling a gap in r²SCAN is usually too narrow, so it needn't be nearer the real one than the gap without."], "values": {"sites": {"Li": {"Vzz_1e21_V_per_m2": -0.109, "asymmetry": 0.35, "isotope": "7Li", "quadrupole_coupling_size_MHz": 0.105, "highest_NQR_line_MHz": 0.054}, "Sr": {"Vzz_1e21_V_per_m2": 2.75, "asymmetry": 0.37, "isotope": "87Sr", "quadrupole_coupling_size_MHz": 20.3, "highest_NQR_line_MHz": 3.35}, "Au": {"Vzz_1e21_V_per_m2": -57.0, "asymmetry": 0.04, "Vzz_axis": "towards a neighbouring S", "isotope": "197Au", "quadrupole_coupling_size_MHz": 755, "highest_NQR_line_MHz": 377}, "S": {"Vzz_1e21_V_per_m2": 9.8, "asymmetry": 0.09, "isotope": "33S", "quadrupole_coupling_size_MHz": 16.4, "highest_NQR_line_MHz": 8.24}}}, "structure": {"cell": {"a": 6.872, "b": 4.669, "c": 7.35, "beta": 105.21}, "sites": [["Li", "2e", 0, 0.4818, 0.25], ["Sr", "2f", 0.5, 0.8052, 0.25], ["Au", "2a", 0, 0, 0], ["S", "4g", 0.2665, 0.3105, 0.0301]], "relaxed_in": "r²SCAN", "starting_structure": "a calculated one from the Alexandria database"}, "ground_state": {"method": "r²SCAN", "program": "dft", "energy_above_hull_meV_per_atom": 37, "magnetic_order": "none"}, "notes_on_the_results": {"notes": ["Among the atoms of Au, Vzz lies along 2 different directions.", "By Löwdin's projections in the DFT code, Au's d orbitals hold 9.67 electrons, and dxy + dx²−y² − (dxz + dyz)/2 − dz² is +0.25, with z along the axis of Vzz. These counts move charge from anions to cations, so they compare only between sites with like neighbours, and to about 0.03 electron. A positive imbalance makes Vzz more positive, but uneven p orbitals, which aren't counted, often outweigh it.", "The gradient at Au is less sure than the known error says. Those of linear gold(I) were 11 to 38% too small, and those of square-planar gold(III) up to 1.9 mm/s off, most of all where the measured one is near zero."]}, "run_times": {"this_property": ["r²SCAN single point with electric field gradients (10 atoms, 168 k-points): 43 s on 4 vCPUs (Intel Xeon).", "r²SCAN single point (10 atoms, 168 k-points): 32 s on 4 vCPUs (Intel Xeon).", "Together these used 5.0 vCPU-minutes."]}}